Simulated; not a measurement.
{"formula": "Ti2In5", "space_group": "P4/mbm", "property": "plasma frequency and Fermi velocity", "method": {"name": "r²SCAN", "program": "The DFT code and BoltzTraP2 26.3.1", "known_error": "In our tests on 28 metals, its plasma frequencies missed the measured ones by 13% in the median and were mostly too high, most of all in the magnets Fe and FeSn, at 1.7 and 2.6 times the measured."}, "notes": ["BoltzTraP2 interpolated the bands from 2107 irreducible k-points. The sums over the Fermi surface are at 300 K, without spin–orbit coupling. The plasma frequency is Drude's, unscreened. All electrons are taken to have one mean free path λ, which isn't calculated. Correlations that make electrons heavier are left out.", "These are the figures of the magnetic order that is given, and can change much with that order.", "The remaining notes are on the crystal's structure and ground state.", "r²SCAN can give a metal moments that are too large, or that the real one lacks, and can choose the wrong order."], "caution": "Some of these results are doubtful; see the notes after them.", "values": {"plasma_frequency_eV": 2.31, "rms_fermi_velocity_1e5_m_per_s": 3.44, "resistivity_times_mean_free_path_1e-16_ohm_m2": 35.1, "lowest_plasma_frequency_eV": 1.83, "highest_plasma_frequency_eV": 3.04, "resistivity_times_mean_free_path_along_best_axis_1e-16_ohm_m2": 22.2, "resistivity_times_mean_free_path_along_worst_axis_1e-16_ohm_m2": 49.6}, "structure": {"cell": {"a": 10.026, "c": 3.004}, "sites": [["Ti", "4g", 0.1798, 0.6798, 0], ["In", "2c", 0, 0.5, 0.5], ["In", "8j", 0.064, 0.207, 0.5]], "relaxed_in": "r²SCAN", "starting_structure": "a measured one from the Crystallography Open Database"}, "ground_state": {"method": "r²SCAN", "program": "dft", "energy_above_hull_meV_per_atom": 0, "magnetic_order": "antiferromagnetic"}, "notes_on_the_results": {"notes": ["The plasma frequency is 1.83 eV in the ab plane and 3.04 along c, with a root mean square of 2.31.", "The resistivity times λ is 49.6 × 10⁻¹⁶ Ω m² in the ab plane and 22.2 along c, with a harmonic mean of 35.1.", "A check of the slopes at some points suggests that the interpolation makes the plasma frequency about 5% too low."]}, "run_times": {"this_property": ["r²SCAN single point with band energies, 11 runs (14 atoms, 288 k-points, spin-polarised): from 59 s (bands at 135 k-points) to 5.4 min (bands at 828 k-points) on 16 vCPUs, summing to 32 min.", "BoltzTraP2, band interpolation and Boltzmann transport, 5 runs (14 atoms, 14 bands): from 3 s (59 irreducible k-points) to 25 s (2,107 irreducible k-points) on 4 vCPUs (Intel Xeon), summing to 42 s.", "Together these used 8.6 vCPU-hours."]}}